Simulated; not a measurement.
{"formula": "Mg2Cu", "space_group": "Fddd", "property": "relaxed structure and ground state", "method": {"name": "r²SCANh", "program": "dft", "in_general": "The crystal is relaxed with density functional theory in a plane-wave PAW code, using r²SCANh, a hybrid of r²SCAN with a tenth of exact exchange, with spin. DFT starts from a learned potential's guess (PET-MAD or PET-OMat) where that lies near the starting structure, and from the starting structure too where the guess goes far. A few collinear magnetic orders are tried wherever a moment survives, and the relaxation keeps the starting symmetry unless such an order lowers it. All this is at 0 K, for perfectly ordered crystals, without zero-point energy, spin–orbit coupling, a Hubbard U or long-range dispersion forces. Here r²SCAN relaxes each crystal first and searches its magnetic orders. r²SCANh then relaxes it again on a coarser k-mesh, and its energy is corrected to the usual mesh by the change that r²SCAN shows between the two. That leaves an error of about 2 meV per atom in an insulator, and up to 20 in a metal. Where both functionals give a crystal no moments and a gap of over 0.15 eV, and r²SCAN shows that the coarser mesh displaces its structure, that is corrected in the same way."}, "notes": ["r²SCANh began from r²SCAN's result, and ran on a coarser k-mesh. Its energy is corrected to the usual mesh by the change that r²SCAN shows between the two, which in a metal leaves it uncertain by 5 to 20 meV per atom."], "values": {"volume_Å3_per_atom": 17.8, "density_g_per_cm3": 3.49, "formation_energy_eV_per_atom": -0.104, "band_gap_eV": 0.0, "magnetic_order": "none"}, "structure": {"origin_choice": 2, "cell": {"a": 5.237, "b": 8.987, "c": 18.156}, "sites": [["Mg", "16f", 0.125, 0.2907, 0.125], ["Mg", "16g", 0.125, 0.125, 0.5406], ["Cu", "16g", 0.125, 0.125, 0.2515]], "relaxed_in": "r²SCANh", "starting_structure": "a measured one from the Crystallography Open Database", "before_relaxation": {"space_group": "Fddd", "origin_choice": 2, "cell": {"a": 5.284, "b": 9.07, "c": 18.25}, "sites": [["Mg", "16f", 0.125, 0.286, 0.125], ["Mg", "16g", 0.125, 0.125, 0.536], ["Cu", "16g", 0.125, 0.125, 0.253]]}}, "measured": ["Measured at an unlisted temperature: a = 5.284 Å, b = 9.070 Å and c = 18.250 Å (Zeitschrift für Metallkunde 42, 321, 1951; COD 1525235). The relaxed volume is 2.3% smaller. In the measured cell, the relaxed fractional coordinates put every atom within 0.09 Å of its measured place."], "notes_on_the_results": {"notes": ["Relaxed Mg₂Cu: space group Fddd, 12 atoms in the primitive cell, 17.80 Å³ per atom, 3.49 g/cm³", "Neighbours: Mg1 has 4 Cu (2 at 2.70 and 2 at 2.74 Å) and 11 Mg at 2.98 to 3.38 Å. Mg2 has 4 Cu (2 at 2.70 and 2 at 2.73 Å) and 11 Mg at 2.99 to 3.38 Å. Cu has 2 Cu at 2.60 Å and 8 Mg (4 at 2.70, 2 at 2.73 and 2 at 2.74 Å).", "Formation energy: −0.104 eV per atom, from hcp Mg (space group P6_3/mmc) and fcc Cu (space group Fm-3m).", "Magnetism: no moments. No lower state with moments came from a search in r²SCAN.", "r²SCAN had relaxed the crystal to 17.74 Å³ per atom.", "Band gap (r²SCANh): none, so it is a metal."]}, "run_times": {"this_calculation": ["r²SCAN single point, 5 runs (12 atoms): from 9 s (75 k-points) to 30 s (189 k-points, spin-polarised, light settings) on 4 vCPUs, summing to 1.8 min.", "r²SCAN single point, 2 runs (12 atoms, 448 k-points): 10 to 12 s each on 16 vCPUs (Intel Xeon).", "r²SCAN relaxation, 2 runs (12 atoms, 4 steps): 7 s (192 k-points) and 21 s (448 k-points) on 16 vCPUs.", "r²SCANh relaxation (12 atoms, 75 k-points, 4 steps): 3.9 min on 16 vCPUs (Intel Xeon).", "Together these used 83 vCPU-minutes."]}}